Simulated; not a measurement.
{"formula": "MnIrGe", "space_group": "P-62m", "property": "magnetic moments under pressure", "method": {"name": "r²SCAN, from cells of slightly less and more volume with the shape and atoms relaxed, at 0 K", "program": "dft", "known_error": "In our tests of r²SCAN on three strongly magnetic metals, the net moment's fall with pressure was within 12% of the measured one in two of them, but three times too small in YFe₂, and in 29 crystals whose d ln m/d ln V was 1 or more, another meta-GGA found no magnetic order in half, and typically differed by a factor of two in the rest."}, "notes": ["r²SCAN can give V, Cr or Mn moments that are too large, or that the real metal lacks, and may then make it far too soft. In one test, on ten metals in which a third or more of the atoms were of those elements and had at least 1 μB, three bulk moduli were 24 to 43% below the measured ones, and the rest within 18%.", "The values leave out spin–orbit coupling.", "The remaining notes are on the crystal's structure and ground state.", "r²SCAN can give a metal moments that are too large, or that the real one lacks, and can choose the wrong order.", "r²SCAN's large moments on Mn made several metals' volumes over 5% too large in our tests."], "values": {"log_moment_slope_with_log_volume": 0.58, "hydrostatic_bulk_modulus_GPa": 157}, "structure": {"cell": {"a": 7.134, "c": 3.002}, "sites": [["Mn", "3f", 0.3831, 0, 0], ["Ir", "1a", 0, 0, 0], ["Ir", "2d", "1/3", "2/3", 0.5], ["Ge", "3g", 0.7103, 0, 0.5]], "relaxed_in": "r²SCAN", "starting_structure": "a calculated one from the Open Quantum Materials Database"}, "ground_state": {"method": "r²SCAN", "program": "dft", "energy_above_hull_meV_per_atom": 34, "magnetic_order": "antiferromagnetic"}, "notes_on_the_results": {"notes": ["With 2% less and more volume (steps of 0.02 in ln V), and the shape and atoms relaxed, in the same magnetic order, the pressure changes by +3.31 and −2.96 GPa, which is a bulk modulus of 157 GPa. Each 1% of volume changes a by 0.17% and c by 0.66%.", "The integral of the spin density's size, which is 1.45 μB per atom, changes by −1.18% when squeezed and by +1.13% when stretched, so d ln m/d ln V is 0.58.", "The remaining notes are on the crystal's structure and ground state.", "The crystal lies 34 meV per atom above another structure of this formula, one built by analogy with a form of MnRhGe, in space group Ima2."]}, "run_times": {"this_property": ["r²SCAN relaxation in a fixed cell, 7 runs (18 atoms, 392 k-points, spin-polarised): from 24 s (2 steps) to 89 s (4 steps) on 16 vCPUs, summing to 7.0 min."]}}